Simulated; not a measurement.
{"material": "amorphous Hf₄₅Si₂₈Mg₁₈Ti₉ oxide", "family": "amorphous high-κ oxides", "design": {"base": "Hf", "second": "Ti", "second_percent": 9, "third": "Si", "third_percent": 28, "fourth": "Mg", "fourth_percent": 18, "nitrogen": 0}, "nominal_atomic_percent": {"Hf": 15.96, "Mg": 6.38, "O": 64.54, "Si": 9.93, "Ti": 3.19}, "method": "One cell of this glass, which learned potentials quenched from the melt and DFT then relaxed. One cell's values scatter about the glass's. Springs kept the hot anions from pairing. So fast a quench leaves more disorder than a real glass has, and the composition may really crystallise or unmix. VASP then calculated the cells in r²SCAN+rVV10 at one k-point, without spin. A learned potential proposes how the ions follow a strain or a field, and directions in which it slides are pinned. That can leave one cell's modulus a fifth too high. The moduli are Voigt's averages, an upper bound. Neighbours are counted within 1.32 times the cation's usual distance to its three nearest anions, and their means are over the cations. The mean bond length averages each kind of bond's median. The formation energy is from the elements' crystals and molecules, with no correction. The electrons' responses are plain r²SCAN's. The spectrum is of independent electrons on a finer mesh, with the empty bands raised by HSE06's shift. Tauc's line is fitted where α is 30,000 to 200,000 per cm, and no gap is given where it ends well below the cells' lowest transitions. The index is at 633 nm, from ε∞ in a finite field, with that spectrum's dispersion.", "check_against_measurements": {"summary": "Against measurements on dense films and bulk glasses of oxides and oxynitrides, this method's mean error, and its root-mean-square error in a change, were: density 1% low and 5% (45 cases); Young's modulus 18% low and 21% (29 cases); index 1% high and 3% (34 cases); dielectric constant κ 3% low and 37% (76 cases); Tauc gap 13% low and 23% (31 cases, and 1 with no value). Over amorphous materials of all sorts, they were 1% high and 2% for 50 bond lengths, and 1% high and 13% for 53 coordination numbers. No formation energy or thermal conductivity was compared.", "properties": {"density": {"bar": "met", "least_change_taken_as_resolved": "12%"}, "Young's modulus": {"bar": "missed, with an error in a change of 21% (23% among films), against a bar of 11% and 64% for predicting no change", "least_change_taken_as_resolved": "26%"}, "refractive index": {"bar": "missed, with an error in a change of 4.1% among films, against a bar of 3.5% and 19% for predicting no change", "least_change_taken_as_resolved": "7%"}, "dielectric constant κ": {"bar": "missed, with an error in a change of 37% (45% among films), against a bar of 15% and 90% for predicting no change", "least_change_taken_as_resolved": "57%"}, "Tauc gap": {"bar": "missed, with an error in a change of 23%, against a bar of 9% and 39% for predicting no change", "least_change_taken_as_resolved": "26%"}, "mean bond length": {"bar": "missed, with an error in a change of 2.7% among films, against a bar of 2% and 22% for predicting no change", "least_change_taken_as_resolved": "4%"}, "mean coordination number": {"bar": "missed, with an error in a change of 13% (15% among films), against a bar of 10% and 69% for predicting no change", "least_change_taken_as_resolved": "17%"}}}, "atoms_in_the_cell": {"Hf": 16, "Mg": 6, "O": 66, "Si": 10, "Ti": 4}, "density_g_per_cm3": 6.203, "youngs_modulus_gpa": 118.192, "mean_coordination": 5.306, "mean_bond_length_angstrom": 1.968, "formation_energy_ev_per_atom": -3.353, "static_dielectric_constant": 15.088, "refractive_index": 1.94, "tauc_gap_ev": 4.031, "bulk_modulus_gpa": 85.943, "shear_modulus_gpa": 46.503, "electronic_dielectric_constant": 3.658, "hse06_gap_between_levels_at_gamma_ev": 3.933, "failures": [], "structure_from_the_learned_potential": {"cubic_cell_side_angstrom": 10.694, "positions_angstrom": {"Hf": [[8.155, 4.897, 1.221], [6.054, 4.234, 7.979], [6.384, 1.152, 2.227], [9.447, 0.365, 7.631], [1.083, 8.767, 2.29], [5.86, 0.806, 6.499], [6.888, 10.322, 9.949], [9.537, 0.808, 1.464], [2.183, 2.511, 1.563], [8.475, 1.93, 5.056], [9.416, 9.211, 4.477], [0.48, 5.577, 0.855], [3.57, 0.225, 4.324], [9.771, 5.109, 4.425], [1.78, 10.345, 9.756], [2.349, 1.553, 7.135]], "Mg": [[2.321, 6.711, 8.197], [1.92, 7.568, 4.802], [7.833, 7.95, 8.168], [9.215, 5.126, 8.029], [10.013, 8.599, 10.176], [4.846, 8.303, 6.522]], "O": [[0.178, 7.98, 3.989], [5.389, 8.131, 2.518], [10.073, 9.853, 2.572], [2.625, 1.885, 3.446], [6.37, 6.51, 4.449], [9.612, 7.108, 8.215], [4.455, 5.429, 1.897], [3.307, 0.461, 8.595], [4.014, 3.13, 0.681], [5.002, 9.96, 0.062], [6.258, 1.639, 4.418], [7.504, 5.534, 6.958], [2.442, 9.293, 0.815], [4.054, 1.689, 6.021], [9.395, 2.113, 6.822], [7.818, 0.174, 6.147], [3.604, 4.838, 4.153], [1.302, 5.442, 9.498], [4.765, 2.905, 8.748], [0.255, 7.532, 0.872], [5.771, 3.238, 2.634], [4.272, 7.411, 0.11], [3.761, 7.086, 5.487], [8.842, 6.792, 5.16], [0.438, 1.704, 2.371], [2.475, 9.4, 3.661], [6.381, 4.482, 0.424], [2.654, 1.187, 0.145], [1.766, 0.503, 5.477], [7.708, 10.554, 1.099], [0.721, 0.543, 8.159], [7.525, 6.528, 2.123], [7.761, 3.84, 8.945], [1.23, 7.395, 6.68], [8.56, 1.255, 9.316], [6.004, 1.528, 0.218], [6.788, 7.96, 6.56], [5.134, 4.694, 6.093], [10.119, 3.079, 4.402], [0.878, 8.601, 8.87], [7.748, 4.004, 4.436], [0.894, 3.432, 0.233], [9.902, 5.091, 2.409], [9.367, 5.555, 10.579], [2.001, 4.582, 2.04], [8.601, 9.51, 9.053], [6.662, 2.792, 6.446], [2.01, 3.09, 8.403], [10.141, 3.503, 8.948], [5.345, 5.859, 8.851], [10.025, 0.521, 4.734], [0.027, 10.447, 0.107], [6.384, 8.253, 9.408], [3.93, 7.884, 8.242], [2.405, 6.999, 2.742], [10.463, 4.817, 6.558], [4.76, 0.111, 2.66], [1.557, 2.974, 5.738], [4.84, 9.981, 5.627], [8.281, 1.462, 2.962], [2.62, 5.13, 6.709], [1.081, 5.39, 4.592], [9.958, 9.196, 6.624], [7.671, 8.732, 3.686], [5.912, 0.5, 8.448], [8.825, 2.846, 0.587]], "Si": [[7.333, 6.658, 5.776], [8.795, 2.82, 9.643], [1.003, 3.816, 9.359], [3.823, 5.506, 5.614], [5.148, 4.086, 1.34], [3.093, 5.555, 2.75], [1.241, 4.54, 5.988], [5.001, 7.366, 9.368], [6.731, 7.514, 3.137], [0.054, 8.065, 7.514]], "Ti": [[6.042, 3.506, 4.691], [4.266, 8.886, 1.241], [0.793, 1.733, 4.341], [4.436, 1.581, 9.891]]}}, "structure_relaxed_by_dft": {"cubic_cell_side_angstrom": 10.664, "positions_angstrom": {"Hf": [[8.146, 4.923, 1.221], [6.038, 4.2, 7.943], [6.383, 1.141, 2.228], [9.42, 0.363, 7.62], [1.011, 8.804, 2.259], [5.874, 0.778, 6.444], [6.852, 10.261, 9.935], [9.496, 0.824, 1.42], [2.171, 2.489, 1.565], [8.463, 1.953, 5.038], [9.343, 9.215, 4.477], [0.508, 5.58, 0.884], [3.567, 0.214, 4.288], [9.737, 5.117, 4.425], [1.802, 10.285, 9.713], [2.37, 1.541, 7.115]], "Mg": [[2.313, 6.694, 8.182], [1.903, 7.567, 4.757], [7.805, 7.912, 8.166], [9.183, 5.104, 8.009], [9.984, 8.553, 10.133], [4.81, 8.285, 6.511]], "O": [[0.158, 7.997, 3.976], [5.304, 8.101, 2.537], [9.968, 9.855, 2.585], [2.64, 1.889, 3.441], [6.34, 6.49, 4.437], [9.577, 7.08, 8.176], [4.431, 5.415, 1.877], [3.329, 0.437, 8.566], [4.003, 3.109, 0.673], [4.933, 9.956, 0.014], [6.244, 1.626, 4.385], [7.485, 5.501, 6.924], [2.426, 9.25, 0.802], [4.071, 1.679, 5.99], [9.332, 2.124, 6.834], [7.837, 0.152, 6.064], [3.603, 4.827, 4.137], [1.326, 5.438, 9.496], [4.769, 2.851, 8.705], [0.227, 7.523, 0.882], [5.756, 3.222, 2.62], [4.244, 7.384, 0.131], [3.739, 7.074, 5.464], [8.81, 6.818, 5.143], [0.442, 1.669, 2.368], [2.456, 9.381, 3.61], [6.377, 4.472, 0.422], [2.633, 1.166, 0.147], [1.795, 0.485, 5.462], [7.677, 10.513, 1.11], [0.734, 0.533, 8.138], [7.482, 6.562, 2.104], [7.736, 3.804, 8.913], [1.235, 7.366, 6.641], [8.628, 1.24, 9.369], [6.001, 1.51, 0.212], [6.744, 7.93, 6.572], [5.119, 4.67, 6.075], [10.105, 3.094, 4.385], [0.885, 8.553, 8.84], [7.723, 4.024, 4.402], [0.885, 3.412, 0.248], [9.871, 5.103, 2.413], [9.361, 5.552, 10.542], [1.992, 4.539, 2.05], [8.583, 9.48, 9.02], [6.65, 2.771, 6.395], [2.028, 3.067, 8.406], [10.129, 3.512, 8.928], [5.325, 5.819, 8.833], [10.028, 0.543, 4.746], [0.06, 10.367, 0.154], [6.382, 8.196, 9.441], [3.926, 7.864, 8.235], [2.339, 6.966, 2.694], [10.428, 4.822, 6.539], [4.737, 0.113, 2.605], [1.549, 2.954, 5.749], [4.835, 9.937, 5.582], [8.279, 1.469, 2.956], [2.616, 5.113, 6.702], [1.088, 5.374, 4.572], [9.936, 9.179, 6.605], [7.584, 8.752, 3.688], [5.999, 0.449, 8.373], [8.8, 2.877, 0.615]], "Si": [[7.304, 6.647, 5.763], [8.792, 2.826, 9.636], [1.021, 3.812, 9.349], [3.812, 5.494, 5.6], [5.135, 4.078, 1.327], [3.073, 5.542, 2.739], [1.238, 4.528, 5.975], [4.987, 7.324, 9.366], [6.67, 7.517, 3.137], [0.055, 8.031, 7.475]], "Ti": [[6.016, 3.497, 4.655], [4.227, 8.878, 1.237], [0.794, 1.725, 4.332], [4.408, 1.57, 9.898]]}}, "run_times": ["melt and quench on the learned potential PET-MAD-S 1.6, 6 runs (99 to 102 atoms): 6,071 to 7,153 s each on 4 vCPUs (AMD EPYC).", "r²SCAN+rVV10 relaxation in VASP, 6 runs (99 to 102 atoms): 439 to 890 s each on 16 vCPUs (AMD EPYC, Intel Xeon).", "r²SCAN response to a field in VASP, 4 runs (99 to 102 atoms): 1,162 to 1,706 s each on 16 vCPUs (AMD EPYC).", "r²SCAN+rVV10 force constants in VASP, 4 runs (99 to 102 atoms): 535 to 896 s each on 16 vCPUs (AMD EPYC, Intel Xeon).", "r²SCAN+rVV10 elastic constants in VASP, 6 runs (99 to 102 atoms): 826 to 1,678 s each on 16 vCPUs (AMD EPYC, Intel Xeon).", "HSE06 levels in VASP, 4 runs (99 to 102 atoms): 123 to 163 s each on 16 vCPUs (AMD EPYC, Intel Xeon).", "r²SCAN optical spectrum in VASP, 4 runs (99 to 102 atoms): 444 to 852 s each on 16 vCPUs (AMD EPYC, Intel Xeon)."]}